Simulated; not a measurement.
{"formula": "Ga2UBr6", "space_group": "P2_1/c", "property": "refractive index and optical absorption", "method": {"name": "r²SCAN+U by independent particles, moved to HSE06's gap, without excitons, local fields, phonons or spin–orbit coupling", "program": "dft", "known_error": "We have no test on magnets, and in our tests on 54 other crystals with direct gaps over 1.2 eV, it missed the refractive index measured below the gap by 3% on average."}, "notes": ["In a magnet one shift for all transitions is crude, and those within an ion's own shell, which colour many such crystals, are missing. With uranium, spin–orbit coupling could lower the edge by anything from almost nothing to about 1.2 eV, and no value from this spectrum is corrected for that. If p, d or f levels of uranium form a band edge, spin–orbit coupling mixes them, which can brighten a weak or forbidden transition, though not one that parity forbids, and can shrink the spread between polarisations. r²SCAN+U misplaces the f levels of uranium, so the transitions from or to them are unreliable.", "Spin–orbit coupling, which is left out, splits a partly filled f shell, and may change the gap and this spectrum markedly.", "The onsets share the error of HSE06's gap. We have no test on such magnets, and in our tests on four magnetic dioxides of actinides HSE06 missed the measured gap by 0.3 eV on average.", "Coordinates of k are in the reciprocal axes of the conventional cell.", "The remaining notes are on the crystal's structure and ground state.", "The ground state's moments on uranium are the spins alone, without the orbital moments that spin–orbit coupling brings. The real moments on uranium, and their order, may be quite different, or they may vanish.", "In our tests on UO₂, CeO₂ and CeF₃, the gap in r²SCAN+U was about 1 to 3 eV too narrow (against the measured gaps in Chen and Kaltsoyannis, J. Phys. Chem. C 126, 11426, 2022; Lukens et al., Chemical Science, 2023; and Itoh et al., Journal of Luminescence, 2009).", "r²SCAN+U can choose the wrong magnetic order, or give one to a crystal that really has none."], "caution": "Some of these results are doubtful; see the notes after them.", "structure": {"cell": {"a": 7.418, "b": 7.968, "c": 12.464, "beta": 121.41}, "sites": [["Ga", "4e", 0.3308, 0.1127, 0.8021], ["U", "2a", 0, 0, 0], ["Br", "4e", 0.1023, 0.0378, 0.2469], ["Br", "4e", 0.2379, 0.7086, 0.0676], ["Br", "4e", 0.3665, 0.1792, 0.0479]], "relaxed_in": "r²SCAN+U (U = 1 eV on uranium)", "starting_structure": "a calculated one from the Alexandria database"}, "values": {"refractive_index_at_long_wavelengths": 2.0, "electronic_permittivity": 4.01, "refractive_index_at_589_nm": 2.08, "refractive_index_at_589_nm_by_polarisation": {"along b": 2.06, "at 16° from c": 2.08, "at 15° from a": 2.11}, "birefringence_at_long_wavelengths": 0.04, "birefringence_at_589_nm": 0.046, "abbe_number": null, "onset_of_direct_absorption_at_1_per_μm_eV": 3.04, "onset_above_band_gap_eV": 0.41, "onset_of_direct_absorption_at_10_per_μm_eV": 4.1, "direct_absorption_at_589_nm_per_μm": 0, "efficiency_of_an_ideal_solar_cell_0.5_μm_thick_by_direct_absorption_percent": 5.7}, "ground_state": {"method": "r²SCAN+U", "program": "dft", "energy_above_hull_meV_per_atom": 98, "magnetic_order": "ferromagnetic", "kind_of_order_is_decided_in_this_method": false}, "notes_on_the_results": {"notes": ["Every transition is moved up by 1.10 eV, which makes the least direct gap 2.65 eV, as in HSE06. The band gap in HSE06 is 2.62 eV, and without phonons nothing is absorbed between the two.", "The transition across r²SCAN+U's least direct gap, at the zone-boundary point k = (0.5, 0, 0), is forbidden or nearly so: its Kane energy 2|p|²/m is under 0.01 eV. The first transition at that point whose mean Kane energy is 1 eV or more lies 2.14 eV higher.", "Direct absorption that is under 1 per μm, but can still matter in a thick piece, begins at the least direct gap of 2.65 eV.", "Some polarisation reaches 1 per μm at 2.68 eV, but from 2.78 to 3.03 eV none does, and only at 3.05 eV do they all. The first polarisation lies at 5° from c and the last at 10° from a, 64° apart. In between, the strongest absorption falls back to 0.21 per μm, at 2.98 eV.", "Up to 10 eV, the mean ε₂, smoothed by 0.1 eV, has peaks of 0.38 at 3.2 eV, 0.89 at 4.2 eV and 7.5 at 7.1 eV.", "The mean index rises by 0.0730 from 656 to 486 nm, for an Abbe number of 14.8, which doesn't count, since the crystal absorbs at or near those wavelengths.", "Sunlight (AM1.5G) offers 4.8 mA/cm² above the band gap of 2.62 eV, of which a film 500 nm thick on a mirror, with no reflection at its front, absorbs 2.7. With only the radiative loss of a perfect absorber with that gap, a film's efficiency would be 5.7%.", "A weaker band lies below the main absorption, and the onset at 1 per μm may be either's.", "The remaining notes are on the crystal's structure and ground state.", "The magnetic order is undecided, since the lowest states are too close to rank with confidence. The spins lie 7.4 Å or more apart and hardly couple, so they would be paramagnetic at all but the lowest temperatures.", "The gap depends on the order: in r²SCAN+U and on the same k-points, another state, with opposed spins and no net moment, has a gap that is 0.06 eV wider."]}, "run_times": {"this_property": ["HSE06 single point with band energies (18 atoms, 12 k-points, bands at 6 k-points, spin-polarised): 42 min on 16 vCPUs (Intel Xeon).", "HSE06 single point with band energies (18 atoms, 12 k-points, bands at 6 k-points, spin-polarised): 18 min on 32 vCPUs (Intel Xeon).", "PBEsol+U single point, 2 runs (18 atoms, 4 k-points, spin-polarised): 43 s to 5.3 min each on 4 vCPUs (Intel Xeon).", "PBEsol+U search for the lowest filling of the orbitals (18 atoms, 4 k-points, spin-polarised, light settings): 9.1 min on 4 vCPUs (Intel Xeon).", "r²SCAN+U single point with independent-particle optics, 2 runs (18 atoms, 72 k-points, spin-polarised): 3.8 min (1 k-point for the optics, 61 empty bands) and 13 min (131 empty bands, k·p interpolation between the k-points) on 16 vCPUs.", "Together these used 27 vCPU-hours."]}}